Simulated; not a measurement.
{"formula": "Ta4Fe7Si6", "space_group": "Im-3m", "property": "magnetic ground state among collinear orders", "method": {"name": "r²SCAN", "program": "dft", "known_error": "On metals of V to Ni other than oxides and halides in our tests, it told rightly whether a magnet has a net moment or is an antiferromagnet in 82 of 96, made strong magnets' net moments 14% too large on average, and gave moments to 13 of 22 that have no magnetic order. Its competing phases and elements may have used any of our builds. Put on one zero, their energies agreed within 0.13 meV per atom in nine of ten, but about one magnetic run in fifty ended in another state."}, "notes": ["The moments are spins alone, and a site's is that within a sphere whose radius is about 0.4 of its atom's shortest bond.", "A label such as Fe2 counts that element's sites, in the structure's order.", "The values with spin–orbit coupling rest on a further run, with no atom moved and the spins started along c. All the others leave it out.", "r²SCAN puts the magnetic metals Cr, Fe and Co too low in energy beside many of their compounds, so one that has been made can seem unstable, most of all where that element is among its competing phases.", "Plain r²SCAN's moments in the antiferromagnetic metals that we tested were about right where the measured ones are large, but 1 to 2 μB too high where those are about 2 μB or less. Plain r²SCAN also gives moments, small or large, to many metals that have no magnetic order."], "caution": "Some of these results are doubtful; see the notes after them.", "structure": {"cell": {"a": 7.563}, "sites": [["Ta", "8c", 0.25, 0.25, 0.25], ["Fe", "2a", 0, 0, 0], ["Fe", "12d", 0.25, 0, 0.5], ["Si", "12e", 0.3138, 0, 0]], "relaxed_in": "r²SCAN", "starting_structure": "a calculated one from the Alexandria database"}, "values": {"magnetic_order": "antiferromagnetic", "kind_of_order_is_decided_in_this_method": true, "net_moment_μB_per_formula_unit": 0.0, "site_moments_μB": {"Fe2": [1.57, -1.57, 1.43, -1.43], "Si": [0.05, -0.05, 0.0]}, "with_spin_orbit": {"sizes_of_spin_moments_μB": {"Fe": {"from": 0.01, "to": 1.55}}}, "without_it_on_the_same_k_points": {"sizes_of_spin_moments_μB": {"Fe": {"from": 0.0, "to": 1.56}}}, "list_of_orders": [{"order": "the ground state's order (spins opposed in 1/3 of the Fe2–Fe2 pairs at 2.66 Å)", "energy_meV_per_magnetic_atom": -35}, {"order": "spins opposed in 2/3 of the Fe2–Fe2 pairs at 2.66 Å and 2/3 of the Fe1–Fe2 pairs at 4.21 Å", "energy_meV_per_magnetic_atom": -24}, {"order": "spins opposed in half of the Fe2–Fe2 pairs at 2.66 Å and 2/3 of the Fe1–Fe2 pairs at 4.21 Å", "energy_meV_per_magnetic_atom": -9.2}, {"order": "spins opposed in none of the Fe2–Fe2 pairs at 2.66 Å and all of the Fe1–Fe2 pairs at 4.21 Å (0.7 to 1.1 μB on Fe)", "energy_meV_per_magnetic_atom": 0}, {"order": "spins opposed in all of the Fe2–Fe2 pairs at 2.66 Å and half of the Fe1–Fe2 pairs at 4.21 Å (0.3 to 1.1 μB on Fe)", "energy_meV_per_magnetic_atom": 29}]}, "ground_state": {"method": "r²SCAN", "program": "dft", "energy_above_hull_meV_per_atom": 104}, "notes_on_the_results": {"notes": ["By their coarse meshes of k-points, the list's energies can be several meV off.", "Spins are opposed in 1/3 of the Fe2–Fe2 pairs at 2.67 Å and in none at 3.78 Å.", "This is the lowest state found from 20 collinear starts. The list's distances and energies, per magnetic atom, are from rougher runs with fewer k-points, on the structure relaxed from parallel spins. With the two compared states relaxed and with the full k-points, this state lies 47 meV per magnetic atom below the state that parallel spins led to. Some spins of a parallel start turned over by themselves, so there is no relaxed parallel state to compare with. The list leaves out further states, from +3.8 up. The atoms that count as magnetic here are 6/7 of the Fe.", "In its magnetic order, a distortion strains the crystal by up to 0.4% and shifts atoms by up to 0.03 Å, which is averaged out in the structure that is given."]}}